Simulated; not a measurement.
{"subject": "A step of wet etching: the Si–H bond of Si(GeH₃)(SiH₃)₂–H, attacked in water by OH⁻, with 3 further water molecules", "context": "The cluster is a free molecule that stands for one site of SiGe, with no lattice to hold it. The etchant is met in TMAH, KOH and ammonia baths. Clusters and etchants are crossed systematically, so this needn't be a workable etch, and one step's rate isn't a film's etch rate.", "cluster_smiles": "[SiH3][Si:1]([SiH3])([GeH3])[H:2]", "etchant_smiles": "[OH-:3]", "numbered_atoms": "1 is the centre, 2 leaves it, and 3 or an atom like it attacks. Protons on N, O, S and halogens are free to move, so the names are of the starting forms.", "total_charge": -1, "method": {"search": "A learned potential (OrbMol-v2), with a correction for the solvent that we fitted to DFT, searched at random for the complexes, intermediates and saddles, with protons passing directly or by way of the other molecules. It kept only paths on which the named etchant breaks the named bond, though a water may bind the centre too, and which leave the cluster's other bonds whole. So an attack by another of the molecules, on another bond or on a capping group may be faster. Most of that search ran on a quicker network that we taught to copy the potential, which then refined the lowest. All structures are closed shells, so no path by way of radicals, or of the solid's own electrons and holes, was searched.", "structures_and_vibrations": "B3LYP-D4 in PySCF, in a C-PCM continuum of water with SMD's radii (but at least 2 Å for metals), then converged the lowest candidates, followed each saddle downhill to both its ends by relaxations in short steps, and gave the vibrations, by differences of its forces. Its basis is def2-SVP on H to F, and def2-TZVP on heavier atoms without the main groups' f functions, with diffuse functions on N, chalcogens and halogens. Every structure, vibration and energy here is from DFT or beyond. ", "energies": "Final energies are single points by PySCF, in the def2-TZVPD basis with density fitting, in SMD's continuum of water at 25 °C, with SMD18's radii for Br and I and at least 2 Å for each metal. Elements past Kr have def2's scalar-relativistic core potentials, and there is no other relativity, no spin–orbit coupling and no counterpoise correction. The second continuum is C-PCM, with 1.2 times the van der Waals radii (1.32 Å for H, and at least 2.4 Å for metals) and no surface tensions. The values in a vacuum are on the same structures. There most ions with two or more negative charges don't bind their last electrons, which only the basis holds in. CCSD(T) is a composite estimate of its basis limit in a vacuum, with ωB97M-V's solvation energy added: Hartree–Fock in quadruple zeta, MP2's correlation extrapolated from triple and quadruple zeta (both by PySCF), and Psi4's DLPNO-CCSD(T) less its local MP2 in triple zeta, with its normal cut-offs, but for a tight one on pairs and looser ones on triples. The bases are jun-cc-pV(n+d)Z for H, B to F and Al to Cl, cc-pwCVnZ for the d block, and aug-cc-pwCVnZ less its highest diffuse shell for the heavier p block, with core potentials from Cu on. The d block's outer cores and the heavier p block's d shells are correlated, and other cores are frozen. On 14 small reactions of ours, the local approximation was 0.014 eV (0.6% of their mean size) from canonical CCSD(T) on average, and at most 0.04 eV (3%), and bound every complex a little too weakly.", "charges_and_bond_orders": "Charges, Wiberg's bond orders (both in intrinsic atomic orbitals) and frontier levels are ωB97M-V's in SMD. Atoms are numbered by their lines in that point's own structure, and angles are in degrees.", "free_energies": "A free energy adds to each method's energy the zero-point and thermal terms of a rigid rotor and harmonic oscillator, with Grimme's free-rotor entropy for soft modes, at 1 mol/L. Each state is the lowest arrangement that was found for it, with no symmetry number or entropy of conformers, so values are for one bond. Changes of conformer and of hydrogen bonds, the moves of protons away from an intermediate's centre or within the reactants' and products' complexes, and a metal's uptake of water are all taken to be fast.", "barriers_and_rates": "The barrier is the largest rise in free energy along the path, from the separate reactants, their complex, or any intermediate that is reached before that rise's top. B3LYP-D4, with estimated thermal terms, judges which minima off the path are so reached. But where such a minimum seemed deep enough to raise the barrier, and its way in lay within about 30 kJ/mol of that top, ωB97M-V at 25 °C settles it for all methods. Every method's barrier is along the path that is lowest by ωB97M-V, which needn't be its own lowest. Rates are Eyring's, with no tunnelling or recrossing. The continuum is that of pure water at 25 °C at every temperature, which is a rough stand-in for a hot or concentrated bath, and its own entropy is counted in the energy. Bringing molecules together costs a gas's entropy here, so a barrier from the separate reactants probably grows too fast with temperature, by roughly 15 kJ/mol in 100 K, and these rates give no reliable activation energy."}, "known_errors": "These calculations missed their check against measurements, in every method. On 31 measured rates of molecules in water, ωB97M-V's barriers are 13 kJ/mol (17%) off on average, which is over a hundredfold in rate. It orders 49 of 53 clearly different pairs of molecules' rates rightly, but its differences are about as far off as the measured ones are large. Against 19 etch rates of Si, Ge and their compounds, each taken as one site's barrier, it's 27 kJ/mol (30%) off, and orders only 16 of 21 clear pairs rightly, so it doesn't predict selectivities. Its 22 activation energies are 30 kJ/mol (51%) too low on average. No molecule tested an oxidation, fluoride's attack on Si, or any bond of Si or Ge but Si–O, and nothing tested HfO₂, ZrO₂, a low-k film or any III–V compound but AlN. For Si–Si and Si–H bonds, ωB97M-V's barriers are 4 kJ/mol (5%) off on average against five etch rates of silicon, in baths with no oxidant. Water's own path also runs in such a bath, so a barrier above water's doesn't mean that this etchant slows the step. In our own tests, three new searches in place of the one, with an earlier and less thorough way of following them up, moved 102 barriers by 4 kJ/mol (6%) on average, 13 of them by over 10, and by at most 26. Converging and vibrating the structures again in a triple-zeta basis on every atom moved 21 smaller cases' barriers by 1.2 kJ/mol (1.4%) on average, and by at most 4. The forces leave out the grid's response. Adding it, on a finer grid, moved 34 structures' free energies by 0.3 kJ/mol on average (0.4% of a typical barrier), and by at most 3.", "separate_reactants": {"about": "The zero of every level is the cluster alone at 1 mol/L, and the etchant together with its waters at 1 mol/L, each in the continuum.", "cluster": {"centre": "Si2", "centre's_charge": 0.04, "centre's_neighbours": [{"atoms": "Si2–H8", "group": "H, which leaves", "length_ang": 1.491, "bond_order": 0.96, "charge": -0.1}, {"atoms": "Si2–Si1", "group": "SiH₃", "length_ang": 2.345, "bond_order": 1.0, "charge": 0.41, "angle_from_the_leaving_atom": 109}, {"atoms": "Si2–Si3", "group": "SiH₃", "length_ang": 2.345, "bond_order": 1.0, "charge": 0.41, "angle_from_the_leaving_atom": 109}, {"atoms": "Si2–Ge4", "group": "GeH₃", "length_ang": 2.394, "bond_order": 0.99, "charge": 0.25, "angle_from_the_leaving_atom": 109}], "highest_filled_eV": -9.611, "lowest_empty_eV": 1.115}, "etchant_with_its_waters": {"molecules": "OH⁻ + 3 H₂O", "highest_filled_eV": -9.85}}, "mechanism": "associative: the centre takes a new group, and the bond breaks afterwards", "lowest_path_found": [{"point": "the reactants' complex", "molecules": "GeSi₃H₁₀ + OH⁻ + 3 H₂O", "free_energy_at_25_C_kJ_per_mol": {"ωB97M-V": 31.5, "PBE0-D3(BJ)": 31.2, "r²SCAN-D4": 31.1, "LC-ωPBE-D3(BJ)": 32.2, "ωB97M-V in C-PCM": 41.8}, "energy_without_thermal_terms_by_ωB97M-V_kJ_per_mol": -21.7, "centre": "Si2", "centre's_charge": 0.04, "centre's_neighbours": [{"atoms": "Si2–H5", "group": "H, which leaves", "length_ang": 1.488, "bond_order": 0.96, "charge": -0.1}, {"atoms": "Si2–Si1", "group": "SiH₃", "length_ang": 2.344, "bond_order": 1.0, "charge": 0.4, "angle_from_the_leaving_atom": 110}, {"atoms": "Si2–Si3", "group": "SiH₃", "length_ang": 2.346, "bond_order": 1.0, "charge": 0.41, "angle_from_the_leaving_atom": 109}, {"atoms": "Si2–Ge4", "group": "GeH₃", "length_ang": 2.392, "bond_order": 0.99, "charge": 0.25, "angle_from_the_leaving_atom": 110}], "imaginary_modes_counted_as_real_per_cm": ["16i"]}, {"point": "saddle 1", "what": "Between the two ends of its descents, Si2–O6 forms.", "unstable_mode_per_cm": "99i", "that_mode_mostly_changes": ["Si2–O6"], "free_energy_at_25_C_kJ_per_mol": {"ωB97M-V": 53.2, "PBE0-D3(BJ)": 58.0, "r²SCAN-D4": 53.4, "LC-ωPBE-D3(BJ)": 62.0, "ωB97M-V in C-PCM": 44.4}, "energy_without_thermal_terms_by_ωB97M-V_kJ_per_mol": -14.3, "centre": "Si2", "centre's_charge": 0.19, "centre's_neighbours": [{"atoms": "Si2–H5", "group": "H, which leaves", "length_ang": 1.483, "bond_order": 0.94, "charge": -0.11}, {"atoms": "Si2–Si1", "group": "SiH₃", "length_ang": 2.336, "bond_order": 0.99, "charge": 0.4, "angle_from_the_leaving_atom": 118}, {"atoms": "Si2–Si3", "group": "SiH₃", "length_ang": 2.335, "bond_order": 0.99, "charge": 0.4, "angle_from_the_leaving_atom": 117}, {"atoms": "Si2–Ge4", "group": "GeH₃", "length_ang": 2.446, "bond_order": 0.88, "charge": 0.11, "angle_from_the_leaving_atom": 100}, {"atoms": "Si2–O6", "group": "OH", "length_ang": 2.401, "bond_order": 0.14, "charge": -0.91, "hydrogen_bonds_accepted": 2, "angle_from_the_leaving_atom": 76}]}, {"point": "intermediate 1", "what": "an adduct", "molecules": "GeSi₃H₁₁O⁻ + 3 H₂O", "free_energy_at_25_C_kJ_per_mol": {"ωB97M-V": 22.3, "PBE0-D3(BJ)": 29.4, "r²SCAN-D4": 27.8, "LC-ωPBE-D3(BJ)": 42.1, "ωB97M-V in C-PCM": 11.5}, "energy_without_thermal_terms_by_ωB97M-V_kJ_per_mol": -40.9, "centre": "Si2", "centre's_charge": 0.51, "centre's_neighbours": [{"atoms": "Si2–H5", "group": "H, which leaves", "length_ang": 1.483, "bond_order": 0.91, "charge": -0.14}, {"atoms": "Si2–Si1", "group": "SiH₃", "length_ang": 2.333, "bond_order": 0.98, "charge": 0.35, "angle_from_the_leaving_atom": 118}, {"atoms": "Si2–Si3", "group": "SiH₃", "length_ang": 2.333, "bond_order": 0.98, "charge": 0.35, "angle_from_the_leaving_atom": 118}, {"atoms": "Si2–Ge4", "group": "GeH₃", "length_ang": 2.904, "bond_order": 0.41, "charge": -0.2, "angle_from_the_leaving_atom": 79}, {"atoms": "Si2–O6", "group": "OH", "length_ang": 1.778, "bond_order": 0.51, "charge": -0.86, "hydrogen_bonds_accepted": 2, "angle_from_the_leaving_atom": 94}], "imaginary_modes_counted_as_real_per_cm": ["56i", "19i"]}, {"point": "saddle 2", "what": "Between the two ends of its descents, Si2–H5 breaks and H19 moves from O6 to H5.", "unstable_mode_per_cm": "186i", "that_mode_mostly_changes": ["Si2–H5"], "free_energy_at_25_C_kJ_per_mol": {"ωB97M-V": 77.6, "PBE0-D3(BJ)": 79.7, "r²SCAN-D4": 77.2, "LC-ωPBE-D3(BJ)": 87.6, "ωB97M-V in C-PCM": 70.1}, "energy_without_thermal_terms_by_ωB97M-V_kJ_per_mol": 17.1, "centre": "Si2", "centre's_charge": 0.51, "centre's_neighbours": [{"atoms": "Si2–H5", "group": "H, which leaves", "length_ang": 2.456, "bond_order": 0.13, "charge": -0.52}, {"atoms": "Si2–Si1", "group": "SiH₃", "length_ang": 2.342, "bond_order": 0.96, "charge": 0.36, "angle_from_the_leaving_atom": 76}, {"atoms": "Si2–Si3", "group": "SiH₃", "length_ang": 2.345, "bond_order": 0.96, "charge": 0.35, "angle_from_the_leaving_atom": 77}, {"atoms": "Si2–Ge4", "group": "GeH₃", "length_ang": 2.404, "bond_order": 0.91, "charge": 0.18, "angle_from_the_leaving_atom": 170}, {"atoms": "Si2–O6", "group": "OH", "length_ang": 1.694, "bond_order": 0.7, "charge": -0.89, "hydrogen_bonds_accepted": 1, "angle_from_the_leaving_atom": 70}]}, {"point": "the products' complex", "molecules": "GeSi₃H₉O⁻ + H₂ + 3 H₂O", "free_energy_at_25_C_kJ_per_mol": {"ωB97M-V": -52.0, "PBE0-D3(BJ)": -44.1, "r²SCAN-D4": -56.2, "LC-ωPBE-D3(BJ)": -46.2, "ωB97M-V in C-PCM": -55.0}, "energy_without_thermal_terms_by_ωB97M-V_kJ_per_mol": -84.8, "centre": "Si2", "centre's_charge": 0.61, "centre's_neighbours": [{"atoms": "Si2–H5", "group": "H₂, which leaves", "length_ang": 4.289, "bond_order": 0, "charge": 0.0}, {"atoms": "Si2–Si1", "group": "SiH₃", "length_ang": 2.36, "bond_order": 0.93, "charge": 0.32}, {"atoms": "Si2–Si3", "group": "SiH₃", "length_ang": 2.36, "bond_order": 0.93, "charge": 0.32}, {"atoms": "Si2–Ge4", "group": "GeH₃", "length_ang": 2.411, "bond_order": 0.91, "charge": 0.14}, {"atoms": "Si2–O6", "group": "O", "length_ang": 1.62, "bond_order": 0.9, "charge": -1.02, "hydrogen_bonds_accepted": 3}], "imaginary_modes_counted_as_real_per_cm": ["68i", "58i"]}], "barrier": {"at_25_C_kJ_per_mol": {"ωB97M-V": 77.6, "PBE0-D3(BJ)": 79.7, "r²SCAN-D4": 77.2, "LC-ωPBE-D3(BJ)": 87.6, "ωB97M-V in C-PCM": 70.1}, "range_over_the_methods_kJ_per_mol": 17.5, "that_range_as_percent_of_ωB97M-V's_barrier": 23, "by_ωB97M-V_it_runs": "from the separate reactants to saddle 2", "its_parts_by_ωB97M-V_kJ_per_mol": {"energy_in_a_vacuum": -50.0, "the_continuum": 67.0, "zero_point_energy": 4.2, "thermal_enthalpy": -2.1, "minus_T_times_entropy": 58.5}, "the_same_rise_by_the_structures'_B3LYP-D4_kJ_per_mol": 98.0}, "rates": [{"celsius": 25, "barrier_by_ωB97M-V_kJ_per_mol": 77.6, "log10_of_the_rate_per_second_with_1_mol_per_L_of_etchant": {"ωB97M-V": -0.8, "PBE0-D3(BJ)": -1.2, "r²SCAN-D4": -0.7, "LC-ωPBE-D3(BJ)": -2.6, "ωB97M-V in C-PCM": 0.5}, "log10_of_the_dilute_rate_constant_from_the_separate_reactants_by_ωB97M-V_L_per_mol_s": -0.8}, {"celsius": 80, "barrier_by_ωB97M-V_kJ_per_mol": 88.2, "log10_of_the_rate_per_second_with_1_mol_per_L_of_etchant": {"ωB97M-V": -0.2, "PBE0-D3(BJ)": -0.5, "r²SCAN-D4": -0.1, "LC-ωPBE-D3(BJ)": -1.7, "ωB97M-V in C-PCM": 0.9}}], "another_path": {"mechanism": "associative: the centre takes a new group, and the bond breaks afterwards", "points": ["the reactants' complex", "saddle 1", "intermediate 1", {"point": "saddle 3", "what": "Between the two ends of its descents, Si2–H5 breaks.", "unstable_mode_per_cm": "77i", "that_mode_mostly_changes": ["Si2–H5"], "free_energy_at_25_C_kJ_per_mol": {"ωB97M-V": 80.1, "PBE0-D3(BJ)": 79.2, "r²SCAN-D4": 74.6, "LC-ωPBE-D3(BJ)": 89.6, "ωB97M-V in C-PCM": 73.5}, "energy_without_thermal_terms_by_ωB97M-V_kJ_per_mol": 18.2, "centre": "Si2", "centre's_charge": 0.57, "centre's_neighbours": [{"atoms": "Si2–H5", "group": "H, which leaves", "length_ang": 2.376, "bond_order": 0.12, "charge": -0.44}, {"atoms": "Si2–Si1", "group": "SiH₃", "length_ang": 2.338, "bond_order": 0.95, "charge": 0.35, "angle_from_the_leaving_atom": 69}, {"atoms": "Si2–Si3", "group": "SiH₃", "length_ang": 2.34, "bond_order": 0.95, "charge": 0.34, "angle_from_the_leaving_atom": 71}, {"atoms": "Si2–Ge4", "group": "GeH₃", "length_ang": 2.419, "bond_order": 0.87, "charge": 0.14, "angle_from_the_leaving_atom": 176}, {"atoms": "Si2–O6", "group": "OH", "length_ang": 1.68, "bond_order": 0.74, "charge": -0.92, "hydrogen_bonds_accepted": 0, "angle_from_the_leaving_atom": 85}]}, {"point": "intermediate 2", "what": "an intermediate with the bond broken and a new group on the centre", "molecules": "GeSi₃H₁₀O + H⁻ + 3 H₂O", "free_energy_at_25_C_kJ_per_mol": {"ωB97M-V": 62.8, "PBE0-D3(BJ)": 59.7, "r²SCAN-D4": 52.8, "LC-ωPBE-D3(BJ)": 68.9, "ωB97M-V in C-PCM": 62.6}, "energy_without_thermal_terms_by_ωB97M-V_kJ_per_mol": 10.1, "centre": "Si2", "centre's_charge": 0.55, "centre's_neighbours": [{"atoms": "Si2–H5", "group": "H, which leaves", "length_ang": 3.405, "bond_order": 0, "charge": -0.5}, {"atoms": "Si2–Si1", "group": "SiH₃", "length_ang": 2.347, "bond_order": 0.97, "charge": 0.38, "angle_from_the_leaving_atom": 145}, {"atoms": "Si2–Si3", "group": "SiH₃", "length_ang": 2.355, "bond_order": 0.95, "charge": 0.36, "angle_from_the_leaving_atom": 95}, {"atoms": "Si2–Ge4", "group": "GeH₃", "length_ang": 2.405, "bond_order": 0.93, "charge": 0.17, "angle_from_the_leaving_atom": 88}, {"atoms": "Si2–O6", "group": "OH", "length_ang": 1.661, "bond_order": 0.78, "charge": -0.92, "hydrogen_bonds_accepted": 1, "angle_from_the_leaving_atom": 38}]}, {"point": "saddle 4", "what": "Between the two ends of its descents, H19 moves from O6 to H5.", "unstable_mode_per_cm": "670i", "that_mode_mostly_changes": ["H5–H19", "O6–H19"], "free_energy_at_25_C_kJ_per_mol": {"ωB97M-V": 56.6, "PBE0-D3(BJ)": 52.8, "r²SCAN-D4": 44.6, "LC-ωPBE-D3(BJ)": 62.8, "ωB97M-V in C-PCM": 56.4}, "energy_without_thermal_terms_by_ωB97M-V_kJ_per_mol": 11.8, "note": "By ωB97M-V, with the thermal terms, it lies under a neighbouring minimum, and so is no barrier from that side.", "centre": "Si2", "centre's_charge": 0.56, "centre's_neighbours": [{"atoms": "Si2–H5", "group": "H, which leaves", "length_ang": 3.29, "bond_order": 0, "charge": -0.45}, {"atoms": "Si2–Si1", "group": "SiH₃", "length_ang": 2.357, "bond_order": 0.95, "charge": 0.33, "angle_from_the_leaving_atom": 75}, {"atoms": "Si2–Si3", "group": "SiH₃", "length_ang": 2.353, "bond_order": 0.95, "charge": 0.35, "angle_from_the_leaving_atom": 114}, {"atoms": "Si2–Ge4", "group": "GeH₃", "length_ang": 2.4, "bond_order": 0.95, "charge": 0.19, "angle_from_the_leaving_atom": 135}, {"atoms": "Si2–O6", "group": "OH", "length_ang": 1.653, "bond_order": 0.8, "charge": -0.95, "hydrogen_bonds_accepted": 1, "angle_from_the_leaving_atom": 39}], "other_changing_bonds": [{"atoms": "H5–H19", "length_ang": 1.142, "bond_order": 0.36}, {"atoms": "O6–H19", "length_ang": 1.124, "bond_order": 0.51}], "other_imaginary_modes_counted_as_real_per_cm": ["8i"]}, "the products' complex"], "barrier_at_25_C_kJ_per_mol": {"ωB97M-V": 80.1, "PBE0-D3(BJ)": 79.2, "r²SCAN-D4": 74.6, "LC-ωPBE-D3(BJ)": 89.6, "ωB97M-V in C-PCM": 73.5}}, "net_reaction": {"about": "That bond's reaction with the neutral reagent, between separate molecules in the continuum with no explicit water, each at 1 mol/L but for water, which is pure. Against eight measured equilibria, ωB97M-V's net reactions are 28 kJ/mol (109%) too favourable for the four in which HF replaces a borate's OH, and 6 (47%) off on average for the rest.", "smiles": "O + [SiH3][SiH]([SiH3])[GeH3] >> O[Si]([SiH3])([SiH3])[GeH3] + [H][H]", "free_energy_at_25_C_kJ_per_mol": {"ωB97M-V": -35.6, "PBE0-D3(BJ)": -28.5, "r²SCAN-D4": -39.9, "LC-ωPBE-D3(BJ)": -31.5, "CCSD(T)": -33.2, "ωB97M-V in C-PCM": -43.1}, "energy_without_thermal_terms_by_ωB97M-V_kJ_per_mol": -22.4}, "starts_in_the_search": 8118, "series": ["Si–H, with SiH₃ or GeH₃ on the centre, in which what changes is the number of GeH₃ groups on the centre", "Si(GeH₃)(SiH₃)₂–H with each etchant"], "structures_ang": {"the separate cluster": ["Si 1.627 1.515 -0.111", "Si -0.474 0.474 -0.096", "Si -0.843 -0.536 1.988", "Ge -0.568 -1.183 -1.822", "H 1.716 2.557 0.947", "H 2.687 0.503 0.139", "H 1.893 2.158 -1.426", "H -1.531 1.496 -0.341", "H -0.797 0.468 3.085", "H -2.167 -1.211 2.024", "H 0.210 -1.555 2.241", "H 0.528 -2.243 -1.591", "H -0.344 -0.548 -3.210", "H -1.937 -1.895 -1.826"], "the reactants' complex": ["Si -2.133 -0.306 1.052", "Si -0.561 -1.136 -0.475", "Si -1.506 -2.966 -1.599", "Ge 1.421 -1.876 0.642", "H -0.213 -0.089 -1.474", "O -1.444 2.755 -1.112", "O 1.184 1.868 2.451", "O 2.674 1.341 -1.166", "O 0.895 2.831 0.037", "H -2.473 -1.383 2.021", "H -1.616 0.860 1.812", "H -3.381 0.096 0.351", "H -2.751 -2.573 -2.312", "H -0.556 -3.530 -2.595", "H -1.847 -4.035 -0.623", "H 2.381 -2.558 -0.355", "H 1.055 -2.899 1.737", "H 2.182 -0.710 1.308", "H -1.420 1.973 -1.681", "H 1.412 0.938 2.304", "H 1.067 2.251 1.515", "H 2.948 0.699 -0.496", "H 1.985 1.925 -0.697", "H 1.221 3.742 0.025", "H -0.525 2.782 -0.671"], "saddle 1": ["Si 0.797 1.999 -1.442", "Si -0.323 0.968 0.329", "Si 0.980 0.613 2.233", "Ge -1.823 2.752 1.071", "H -1.326 -0.072 -0.005", "O 1.013 -0.878 -0.427", "O -0.172 -1.620 -2.611", "O -1.503 -3.533 -1.066", "O 0.397 -3.005 0.912", "H 0.568 3.474 -1.469", "H 2.268 1.792 -1.344", "H 0.347 1.469 -2.757", "H 0.777 1.671 3.266", "H 2.431 0.602 1.904", "H 0.646 -0.686 2.879", "H -1.070 4.037 1.521", "H -2.720 2.380 2.289", "H -2.826 3.247 -0.013", "H 1.964 -0.705 -0.476", "H 0.483 -2.011 -3.207", "H 0.358 -1.304 -1.798", "H -1.110 -2.901 -1.711", "H -0.913 -3.430 -0.284", "H 0.680 -2.149 0.427", "H 0.077 -2.711 1.777"], "intermediate 1": ["Si 0.642 2.132 -1.396", "Si 0.094 0.557 0.236", "Si 1.027 0.954 2.337", "Ge -1.597 2.751 1.108", "H -1.251 -0.066 0.175", "O 0.926 -0.913 -0.315", "O -0.060 -1.766 -2.730", "O -1.050 -4.092 -1.470", "O 0.154 -3.227 0.937", "H 1.228 3.350 -0.772", "H 1.650 1.631 -2.382", "H -0.544 2.552 -2.194", "H 1.551 2.345 2.423", "H 2.174 0.045 2.652", "H 0.038 0.767 3.435", "H -1.192 4.229 1.525", "H -2.500 2.400 2.368", "H -2.767 3.114 0.096", "H 1.895 -0.860 -0.350", "H 0.677 -1.907 -3.343", "H 0.361 -1.445 -1.894", "H -0.744 -3.334 -2.014", "H -0.688 -3.882 -0.581", "H 0.457 -2.376 0.531", "H -0.481 -2.962 1.619"], "saddle 2": ["Si 2.972 1.176 -0.495", "Si 0.944 0.051 -0.828", "Si -0.834 1.579 -0.773", "Ge 0.973 -1.009 -2.986", "H 0.880 0.737 1.529", "O 0.743 -1.299 0.175", "O -1.812 -2.475 0.055", "O -1.045 0.634 3.017", "O -3.028 -0.991 2.099", "H 2.755 2.551 0.029", "H 3.759 1.311 -1.759", "H 3.832 0.432 0.464", "H -1.971 1.047 0.023", "H -1.364 1.865 -2.141", "H -0.415 2.881 -0.188", "H -0.329 -1.786 -3.295", "H 1.137 0.047 -4.106", "H 2.140 -2.014 -3.152", "H 0.748 -0.897 1.079", "H -0.900 -2.114 0.060", "H -2.269 -1.961 0.759", "H -0.689 0.350 3.874", "H -0.228 0.669 2.399", "H -3.691 -0.391 1.727", "H -2.308 -0.395 2.436"], "the products' complex": ["Si -0.381 -2.502 1.496", "Si 0.126 -0.394 0.563", "Si 2.475 -0.182 0.658", "Ge -0.749 1.236 2.107", "H 1.217 3.395 -1.123", "O -0.473 -0.207 -0.930", "O 1.205 0.552 -2.834", "O -2.317 1.672 -1.302", "O -1.707 -2.279 -2.022", "H 0.175 -3.624 0.687", "H 0.192 -2.619 2.868", "H -1.851 -2.727 1.608", "H 2.938 1.171 0.238", "H 3.164 -1.175 -0.213", "H 2.957 -0.403 2.052", "H -0.308 0.956 3.565", "H -0.292 2.677 1.772", "H -2.298 1.256 2.105", "H -2.696 1.837 -0.426", "H 0.568 0.269 -2.113", "H 1.391 1.480 -2.633", "H 0.530 3.068 -1.132", "H -1.629 0.961 -1.148", "H -1.225 -1.500 -1.615", "H -1.010 -2.917 -2.229"], "saddle 3": ["Si 2.086 0.672 -1.391", "Si -0.010 -0.363 -1.424", "Si -0.024 -2.232 -0.018", "Ge -0.428 -1.135 -3.678", "H 0.560 0.326 0.777", "O -1.321 0.672 -1.245", "O -1.474 1.424 3.882", "O -1.056 1.995 1.227", "O 0.786 -0.245 3.271", "H 3.012 -0.027 -0.461", "H 1.975 2.099 -0.983", "H 2.763 0.683 -2.730", "H -1.087 -2.115 1.017", "H 1.288 -2.405 0.660", "H -0.299 -3.511 -0.749", "H 0.656 -2.151 -4.125", "H -1.787 -1.862 -3.856", "H -0.411 -0.005 -4.742", "H -1.352 1.195 -0.414", "H -1.416 1.686 2.929", "H -2.297 0.917 3.952", "H -0.648 2.866 1.093", "H -0.284 1.312 1.099", "H 0.745 -0.059 2.292", "H 0.023 0.263 3.618"], "intermediate 2": ["Si 0.812 1.757 -2.684", "Si 0.542 0.205 -0.944", "Si 2.132 -1.510 -1.217", "Ge 1.006 1.335 1.127", "H -1.694 -1.737 0.738", "O -1.019 -0.359 -1.010", "O -2.470 0.106 2.278", "O -2.861 1.596 -0.100", "O 0.038 -2.755 2.257", "H 2.192 2.313 -2.656", "H 0.593 1.126 -4.015", "H -0.149 2.885 -2.546", "H 1.890 -2.279 -2.469", "H 3.496 -0.919 -1.290", "H 2.111 -2.473 -0.081", "H 0.140 2.604 1.290", "H 2.488 1.772 1.175", "H 0.745 0.434 2.354", "H -1.321 -1.008 -0.221", "H -1.662 0.425 2.709", "H -2.155 -0.650 1.699", "H -2.816 1.219 0.805", "H -2.270 0.990 -0.595", "H 0.865 -2.729 1.754", "H -0.635 -2.347 1.640"], "saddle 4": ["Si 1.370 1.495 0.396", "Si -0.085 0.211 -0.943", "Si -1.538 1.694 -2.051", "Ge 1.271 -0.899 -2.582", "H -0.964 -0.421 2.164", "O -0.921 -0.901 -0.049", "O 1.040 -1.823 2.874", "O 0.494 -3.250 0.467", "O -2.477 1.641 2.171", "H 2.237 2.320 -0.492", "H 2.258 0.629 1.220", "H 0.656 2.424 1.312", "H -0.769 2.716 -2.813", "H -2.403 2.409 -1.068", "H -2.434 0.984 -3.005", "H 0.452 -1.942 -3.376", "H 1.841 0.118 -3.597", "H 2.467 -1.638 -1.941", "H -0.967 -0.669 1.050", "H 0.264 -1.245 2.631", "H 1.812 -1.250 2.741", "H 0.812 -2.908 1.329", "H -0.063 -2.502 0.152", "H -2.467 1.965 1.258", "H -1.888 0.840 2.153"]}, "run_times": ["search by a learned potential (OrbMol-v2) plus a model of solvation (25 atoms): 567 s on 32 vCPUs (AMD EPYC).", "convergence of saddles, with the descents to their ends, by B3LYP-D4 in C-PCM water, in PySCF, 4 runs (25 atoms): 432 to 1,154 s each on 8 vCPUs (AMD EPYC).", "relaxation of the lowest candidates by B3LYP-D4 in C-PCM water, in PySCF, 5 runs (25 atoms): 130 to 676 s each on 8 vCPUs (AMD EPYC).", "vibrations by B3LYP-D4 in C-PCM water, in PySCF, 10 runs (14 to 25 atoms): 124 to 837 s each on 16 vCPUs (AMD EPYC, Intel Xeon).", "search by a learned potential (OrbMol-v2) plus a model of solvation, 3 runs (11 to 15 atoms): 24 to 298 s each on 16 vCPUs (AMD EPYC).", "relaxation of the lowest candidates by B3LYP-D4 in C-PCM water, in PySCF, 5 runs (2 to 15 atoms): 12 to 144 s each on 4 vCPUs (AMD EPYC).", "vibrations by B3LYP-D4 in C-PCM water, in PySCF, 3 runs (2 to 11 atoms): 4 to 101 s each on 4 vCPUs (AMD EPYC).", "search by a learned potential (OrbMol-v2) plus a model of solvation, 2 runs (2 to 3 atoms): 10 to 13 s each on 4 vCPUs (AMD EPYC).", "def2-TZVPD single points in PySCF, in four functionals in SMD water, and in ωB97M-V also in C-PCM and a vacuum, 13 runs (2 to 25 atoms): 5 to 638 s each on 4 vCPUs (AMD EPYC, Intel Xeon)."]}